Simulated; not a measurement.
{"series": "Added O atoms in amorphous In–Zn oxide (In:Zn = 1:1)", "what_changes": "the site", "about": "These values are gathered from the members' own records, and the series may have further members that aren't given here. A pair of members is compared in the methods that have both. The methods disagree on it if two put it in opposite orders, each by more than any stated margin, and it's otherwise too close to tell if one is within that margin. Signs are counted likewise. A percentage is null where the mean size is within the margin. Agreement between methods doesn't show that they're right.", "quantities": [{"quantity": "the barrier of the lowest hop found at charge −2 (the spare oxide ion moves on), in eV"}, {"quantity": "the barrier of the lowest hop found at charge 0 (the O–O bond passes to another pair of O), in eV"}, {"quantity": "the level (0/−2) from the conduction edge, in eV", "methods_and_checks": ["Plane-wave PAW DFT in our DFT code, in periodic amorphous cells of about 72 metal atoms that a learned potential quenched and r²SCAN relaxed. r²SCAN found the structures, and the hybrids are single points there. DD-PBE0 has 1/ε∞ of exact exchange, and HISS is a double range-separated hybrid. Each site is an O that was chosen at random, apart from its cell's others. \"HSE06, relaxed\" is no single point, but has each structure converged again in HSE06. At each charge DFT relaxed starting structures about the site. Where a first round of those gave a form of the wanted sort, with an even number of electrons, a learned potential proposed more. The lowest form of that sort was taken, which needn't be the lowest in the cell. Where hops were searched, it then settled, step by step, into any lower minimum that it reaches with its charge kept, either over less than 0.2 eV or, if that minimum is no hop away, by a way no higher than its lowest hop. The film wasn't annealed about it. At −2 the added O is an oxide ion like the rest, and is taken to be the one that is left over when all O are matched to the perfect film's sites by the least movement. At 0 two O are bonded, as a peroxide. The first starts lay within about 3.5 Å of the chosen O, and were followed wherever they relaxed to. The charge −1, which has one hole within 4.2 Å of the added O, was searched from their forms. A single hole counts as trapped if two atoms have at least 0.45 of its spin in r²SCAN, by Hirshfeld's moments. r²SCAN tends to spread a hole, and to distort the film too little about it. It may find none where a hybrid would, and the hybrids' single points may bind one too weakly. That, or a missed form, would make the correlation energy U too low. So a hole was also relaxed in HSE06 directly, with the metals pushed back from one O near the defect, and the spin set there. It began from r²SCAN's lowest minimum, or from the form with no hole, and r²SCAN's starts may include its result. In \"HSE06, relaxed\", levels and comparisons between sites take the lower of the two forms, unless that hole went over 4.2 Å away. Where it's over 0.1 eV the lower, those comparisons leave out the other methods' values that involve this charge, as a film's means always do. They leave out those values in every method where HSE06's hole didn't stay at the defect, and r²SCAN's lies over 0.2 eV above one that spread or went elsewhere. A formation energy has the Fermi level at the same method's conduction edge, counts O from ½O₂ at rest, and has Kumagai and Oba's correction for a charge's images. A level (q/q′) is the Fermi level at which those charges' lowest forms tie. Unless they say otherwise, levels are counted from the same method's conduction edge in the perfect cell, with its atoms at rest, so a positive one is in the band. The valence edge is that cell's highest filled level, and a level under it means that the holes would rather be in the band. Two charges' forms may lie at different places, and what is calculated from both then includes the energy of that move. A site that has no such form, as one that traps nothing, has no value. At 30 sites of ten such defects in three compositions, r²SCAN's search was repeated with up to twice the starts and other random shakes. Of their 55 forms, 51 kept their energy within 0.05 eV. The other four differed by 0.3 to 0.5 eV (20 to 35% of r²SCAN's mean gap), two each way, so a search can miss a lower form. In cells four times as large, relaxed again in r²SCAN at the lower cutoff and with no new search, 55 formation energies moved by 0.13 eV, and 39 levels by 0.12 (root mean squares; both about 9% of that gap). Those of charged added O, of two holes and of two trapped electrons moved by up to 0.5. At the same structures, 16 r²SCAN levels differed in VASP by 0.04 eV, and 47 formation energies by 0.08 (root mean squares; 3 and 6% of that gap). From each method's conduction edge, 27 two-electron levels of added O, and of N, F or Cl in an O's place, lay on average 0.60 eV higher in r²SCAN than in the RPA with G₀W₀'s edge, and 0.42 higher in HSE06 (20 and 14% of G₀W₀'s gap). DD-PBE0's and HISS's differed from the RPA's by 2 and 4% of it (root mean squares). No energy or level of this defect in an amorphous film was compared with a measurement, so those and their trends with composition are unchecked. We found no sound measured energy of a peroxide of In, Ga or Zn. In crystals, the enthalpies of making Li₂O₂, SrO₂ and BaO₂ from their metals' oxides and O₂ were compared with measured ones, at 298 K and with r²SCAN's harmonic modes. HSE06's were too high by 0.29 eV for each added O (a root mean square; 49% of their size), which misses our bar of 0.2 eV, DD-PBE0's by 49%, HISS's by 41% and r²SCAN's by 27%. HSE06's changes between metals were off by 17% of the measured changes, within our bar of 50%. HSE06's gap of amorphous InGaZnO₄ is 21% under measured ones, and DD-PBE0's and HISS's are 8 to 9% over."], "members": [{"member": "cell 1, site 74", "note": "Its charges' forms lie 7.1 Å apart.", "r²SCAN": -0.39, "HSE06": -0.49, "DD-PBE0": -0.79, "HSE06, relaxed": -0.52}, {"member": "cell 1, site 97", "note": "Its charges' forms lie 5.0 Å apart.", "r²SCAN": -0.57, "HSE06": -0.67, "DD-PBE0": -0.97, "HSE06, relaxed": -0.7}, {"member": "cell 2, site 135", "r²SCAN": -0.39, "HSE06": -0.5, "DD-PBE0": -0.8, "HSE06, relaxed": -0.55}, {"member": "cell 2, site 93", "note": "Its charges' forms lie 2.2 Å apart.", "r²SCAN": -0.64, "HSE06": -0.79, "DD-PBE0": -1.08, "HSE06, relaxed": -0.82}, {"member": "cell 3, site 123", "note": "Its charges' forms lie 7.8 Å apart. A form of it settled lower while its hops were searched.", "r²SCAN": -0.62, "HSE06": -0.77, "DD-PBE0": -1.07}, {"member": "cell 3, site 139", "note": "Its charges' forms lie 6.8 Å apart. A form of it settled lower while its hops were searched.", "r²SCAN": -0.35, "HSE06": -0.48, "DD-PBE0": -0.78, "HSE06, relaxed": -0.51}, {"member": "cell 4, site 126", "note": "Its charges' forms lie 5.6 Å apart.", "r²SCAN": -0.34, "HSE06": -0.45, "DD-PBE0": -0.75, "HSE06, relaxed": -0.48}, {"member": "cell 4, site 161", "note": "Its charges' forms lie 5.3 Å apart.", "r²SCAN": -0.2, "HSE06": -0.38, "DD-PBE0": -0.67, "HSE06, relaxed": -0.4}, {"member": "cell 5, site 105", "note": "Its charges' forms lie 6.8 Å apart. A form of it settled lower while its hops were searched.", "r²SCAN": -0.44, "HSE06": -0.67, "DD-PBE0": -0.96, "HSE06, relaxed": -0.73}, {"member": "cell 5, site 97", "note": "Its charges' forms lie 5.8 Å apart.", "r²SCAN": -0.58, "HSE06": -0.69, "DD-PBE0": -0.99, "HSE06, relaxed": -0.72}, {"member": "cell 6, site 148", "note": "Its charges' forms lie 7.0 Å apart. One of its forms is shallow in r²SCAN.", "r²SCAN": -0.36, "HSE06": -0.47, "DD-PBE0": -0.77, "HSE06, relaxed": -0.5}, {"member": "cell 6, site 82", "note": "Its charges' forms lie 4.5 Å apart. One of its forms is shallow in r²SCAN.", "r²SCAN": -0.47, "HSE06": -0.58, "DD-PBE0": -0.88, "HSE06, relaxed": -0.62}, {"member": "cell 7, site 131", "note": "Its charges' forms lie 4.1 Å apart.", "r²SCAN": -0.23, "HSE06": -0.38, "DD-PBE0": -0.67}, {"member": "cell 7, site 147", "note": "Its charges' forms lie 5.5 Å apart. A form of it settled lower while its hops were searched.", "r²SCAN": -0.68, "HSE06": -0.81, "DD-PBE0": -1.1, "HSE06, relaxed": -0.84}], "agreement": {"margin": 0.05, "all methods": {"on_each_member's_sign": {"agree": 14, "disagree": 0}, "on_each_pair's_order": {"agree": 62, "disagree": 2, "too_close_to_tell": 27}}, "HSE06 against r²SCAN": {"on_each_member's_sign": {"agree": 14, "disagree": 0}, "on_each_pair's_order": {"agree": 69, "disagree": 0, "too_close_to_tell": 22}, "mean_difference": -0.134, "mean_absolute_difference_as_percent_of_the_mean_size": 29.9, "mean_absolute_difference_in_changes_between_members_as_percent_of_their_mean_size": 21.5}, "DD-PBE0 against r²SCAN": {"on_each_member's_sign": {"agree": 14, "disagree": 0}, "on_each_pair's_order": {"agree": 69, "disagree": 0, "too_close_to_tell": 22}, "mean_difference": -0.43, "mean_absolute_difference_as_percent_of_the_mean_size": 96.2, "mean_absolute_difference_in_changes_between_members_as_percent_of_their_mean_size": 19.2}, "HSE06, relaxed against r²SCAN": {"on_each_member's_sign": {"agree": 12, "disagree": 0}, "on_each_pair's_order": {"agree": 49, "disagree": 0, "too_close_to_tell": 17}, "mean_difference": -0.165, "mean_absolute_difference_as_percent_of_the_mean_size": 36.6, "mean_absolute_difference_in_changes_between_members_as_percent_of_their_mean_size": 26.0}}}, {"quantity": "the level (0/−1) from the conduction edge, in eV", "methods_and_checks": ["Plane-wave PAW DFT in our DFT code, in periodic amorphous cells of about 72 metal atoms that a learned potential quenched and r²SCAN relaxed. r²SCAN found the structures, and the hybrids are single points there. DD-PBE0 has 1/ε∞ of exact exchange, and HISS is a double range-separated hybrid. Each site is an O that was chosen at random, apart from its cell's others. \"HSE06, relaxed\" is no single point, but has each structure converged again in HSE06. At each charge DFT relaxed starting structures about the site. Where a first round of those gave a form of the wanted sort, with an even number of electrons, a learned potential proposed more. The lowest form of that sort was taken, which needn't be the lowest in the cell. Where hops were searched, it then settled, step by step, into any lower minimum that it reaches with its charge kept, either over less than 0.2 eV or, if that minimum is no hop away, by a way no higher than its lowest hop. The film wasn't annealed about it. At −2 the added O is an oxide ion like the rest, and is taken to be the one that is left over when all O are matched to the perfect film's sites by the least movement. At 0 two O are bonded, as a peroxide. The first starts lay within about 3.5 Å of the chosen O, and were followed wherever they relaxed to. The charge −1, which has one hole within 4.2 Å of the added O, was searched from their forms. A single hole counts as trapped if two atoms have at least 0.45 of its spin in r²SCAN, by Hirshfeld's moments. r²SCAN tends to spread a hole, and to distort the film too little about it. It may find none where a hybrid would, and the hybrids' single points may bind one too weakly. That, or a missed form, would make the correlation energy U too low. So a hole was also relaxed in HSE06 directly, with the metals pushed back from one O near the defect, and the spin set there. It began from r²SCAN's lowest minimum, or from the form with no hole, and r²SCAN's starts may include its result. In \"HSE06, relaxed\", levels and comparisons between sites take the lower of the two forms, unless that hole went over 4.2 Å away. Where it's over 0.1 eV the lower, those comparisons leave out the other methods' values that involve this charge, as a film's means always do. They leave out those values in every method where HSE06's hole didn't stay at the defect, and r²SCAN's lies over 0.2 eV above one that spread or went elsewhere. A formation energy has the Fermi level at the same method's conduction edge, counts O from ½O₂ at rest, and has Kumagai and Oba's correction for a charge's images. A level (q/q′) is the Fermi level at which those charges' lowest forms tie. Unless they say otherwise, levels are counted from the same method's conduction edge in the perfect cell, with its atoms at rest, so a positive one is in the band. The valence edge is that cell's highest filled level, and a level under it means that the holes would rather be in the band. Two charges' forms may lie at different places, and what is calculated from both then includes the energy of that move. A site that has no such form, as one that traps nothing, has no value. At 30 sites of ten such defects in three compositions, r²SCAN's search was repeated with up to twice the starts and other random shakes. Of their 55 forms, 51 kept their energy within 0.05 eV. The other four differed by 0.3 to 0.5 eV (20 to 35% of r²SCAN's mean gap), two each way, so a search can miss a lower form. In cells four times as large, relaxed again in r²SCAN at the lower cutoff and with no new search, 55 formation energies moved by 0.13 eV, and 39 levels by 0.12 (root mean squares; both about 9% of that gap). Those of charged added O, of two holes and of two trapped electrons moved by up to 0.5. At the same structures, 16 r²SCAN levels differed in VASP by 0.04 eV, and 47 formation energies by 0.08 (root mean squares; 3 and 6% of that gap). From each method's conduction edge, 27 two-electron levels of added O, and of N, F or Cl in an O's place, lay on average 0.60 eV higher in r²SCAN than in the RPA with G₀W₀'s edge, and 0.42 higher in HSE06 (20 and 14% of G₀W₀'s gap). DD-PBE0's and HISS's differed from the RPA's by 2 and 4% of it (root mean squares). No energy or level of this defect in an amorphous film was compared with a measurement, so those and their trends with composition are unchecked. We found no sound measured energy of a peroxide of In, Ga or Zn. In crystals, the enthalpies of making Li₂O₂, SrO₂ and BaO₂ from their metals' oxides and O₂ were compared with measured ones, at 298 K and with r²SCAN's harmonic modes. HSE06's were too high by 0.29 eV for each added O (a root mean square; 49% of their size), which misses our bar of 0.2 eV, DD-PBE0's by 49%, HISS's by 41% and r²SCAN's by 27%. HSE06's changes between metals were off by 17% of the measured changes, within our bar of 50%. HSE06's gap of amorphous InGaZnO₄ is 21% under measured ones, and DD-PBE0's and HISS's are 8 to 9% over."], "members": [{"member": "cell 1, site 74", "note": "Its charges' forms lie 7.1 Å apart.", "r²SCAN": -0.24, "HSE06": 0.14, "DD-PBE0": -0.15, "HSE06, relaxed": 0.03}, {"member": "cell 1, site 97", "note": "Its charges' forms lie 5.0 Å apart.", "r²SCAN": -0.6, "HSE06": -0.21, "DD-PBE0": -0.5, "HSE06, relaxed": -0.31}, {"member": "cell 2, site 135", "r²SCAN": -0.36, "HSE06": 0.0, "DD-PBE0": -0.29, "HSE06, relaxed": -0.23}, {"member": "cell 2, site 93", "note": "Its charges' forms lie 2.2 Å apart.", "HSE06, relaxed": -0.35}, {"member": "cell 3, site 123", "note": "Its charges' forms lie 7.7 Å apart.", "r²SCAN": -0.63, "HSE06": -0.31, "DD-PBE0": -0.58}, {"member": "cell 3, site 139", "note": "Its charges' forms lie 3.0 Å apart. A form of it settled lower while its hops were searched.", "r²SCAN": -0.3, "HSE06": 0.07, "DD-PBE0": -0.21, "HSE06, relaxed": -0.12}, {"member": "cell 4, site 126", "note": "Its charges' forms lie 5.5 Å apart.", "r²SCAN": -0.28, "HSE06": -0.09, "DD-PBE0": -0.38, "HSE06, relaxed": -0.15}, {"member": "cell 4, site 161", "note": "Its charges' forms lie 5.3 Å apart.", "r²SCAN": 0.08, "HSE06": 0.15, "DD-PBE0": -0.14, "HSE06, relaxed": 0.12}, {"member": "cell 5, site 105", "note": "Its charges' forms lie 6.6 Å apart.", "r²SCAN": -0.32, "HSE06": -0.32, "DD-PBE0": -0.62, "HSE06, relaxed": -0.4}, {"member": "cell 5, site 97", "note": "Its charges' forms lie 6.0 Å apart.", "r²SCAN": -0.18, "HSE06": -0.1, "DD-PBE0": -0.4, "HSE06, relaxed": -0.12}, {"member": "cell 6, site 148", "note": "Its charges' forms lie 7.1 Å apart.", "r²SCAN": -0.36, "HSE06": -0.28, "DD-PBE0": -0.58, "HSE06, relaxed": -0.3}, {"member": "cell 6, site 82", "note": "Its charges' forms lie 4.4 Å apart.", "r²SCAN": -0.58, "HSE06": -0.5, "DD-PBE0": -0.8, "HSE06, relaxed": -0.54}, {"member": "cell 7, site 131", "r²SCAN": 0.09, "HSE06": 0.25, "DD-PBE0": -0.04}, {"member": "cell 7, site 147", "note": "Its charges' forms lie 5.2 Å apart. A form of it settled lower while its hops were searched.", "r²SCAN": -0.42, "HSE06": -0.43, "DD-PBE0": -0.73, "HSE06, relaxed": -0.47}], "agreement": {"margin": 0.05, "all methods": {"on_each_member's_sign": {"agree": 8, "disagree": 4, "too_close_to_tell": 1}, "on_each_pair's_order": {"agree": 48, "disagree": 16, "too_close_to_tell": 14}}, "HSE06 against r²SCAN": {"on_each_member's_sign": {"agree": 10, "disagree": 2, "too_close_to_tell": 1}, "on_each_pair's_order": {"agree": 55, "disagree": 8, "too_close_to_tell": 15}, "mean_difference": 0.19, "mean_absolute_difference_as_percent_of_the_mean_size": 56.1, "mean_absolute_difference_in_changes_between_members_as_percent_of_their_mean_size": 68.8}, "DD-PBE0 against r²SCAN": {"on_each_member's_sign": {"agree": 11, "disagree": 1, "too_close_to_tell": 1}, "on_each_pair's_order": {"agree": 55, "disagree": 8, "too_close_to_tell": 15}, "mean_difference": -0.102, "mean_absolute_difference_as_percent_of_the_mean_size": 47.7, "mean_absolute_difference_in_changes_between_members_as_percent_of_their_mean_size": 71.2}, "HSE06, relaxed against r²SCAN": {"on_each_member's_sign": {"agree": 10, "disagree": 0, "too_close_to_tell": 1}, "on_each_pair's_order": {"agree": 41, "disagree": 3, "too_close_to_tell": 11}, "mean_difference": 0.0973, "mean_absolute_difference_as_percent_of_the_mean_size": 35.8, "mean_absolute_difference_in_changes_between_members_as_percent_of_their_mean_size": 66.0}}}, {"quantity": "the level (−1/−2) from the conduction edge, in eV", "methods_and_checks": ["Plane-wave PAW DFT in our DFT code, in periodic amorphous cells of about 72 metal atoms that a learned potential quenched and r²SCAN relaxed. r²SCAN found the structures, and the hybrids are single points there. DD-PBE0 has 1/ε∞ of exact exchange, and HISS is a double range-separated hybrid. Each site is an O that was chosen at random, apart from its cell's others. \"HSE06, relaxed\" is no single point, but has each structure converged again in HSE06. At each charge DFT relaxed starting structures about the site. Where a first round of those gave a form of the wanted sort, with an even number of electrons, a learned potential proposed more. The lowest form of that sort was taken, which needn't be the lowest in the cell. Where hops were searched, it then settled, step by step, into any lower minimum that it reaches with its charge kept, either over less than 0.2 eV or, if that minimum is no hop away, by a way no higher than its lowest hop. The film wasn't annealed about it. At −2 the added O is an oxide ion like the rest, and is taken to be the one that is left over when all O are matched to the perfect film's sites by the least movement. At 0 two O are bonded, as a peroxide. The first starts lay within about 3.5 Å of the chosen O, and were followed wherever they relaxed to. The charge −1, which has one hole within 4.2 Å of the added O, was searched from their forms. A single hole counts as trapped if two atoms have at least 0.45 of its spin in r²SCAN, by Hirshfeld's moments. r²SCAN tends to spread a hole, and to distort the film too little about it. It may find none where a hybrid would, and the hybrids' single points may bind one too weakly. That, or a missed form, would make the correlation energy U too low. So a hole was also relaxed in HSE06 directly, with the metals pushed back from one O near the defect, and the spin set there. It began from r²SCAN's lowest minimum, or from the form with no hole, and r²SCAN's starts may include its result. In \"HSE06, relaxed\", levels and comparisons between sites take the lower of the two forms, unless that hole went over 4.2 Å away. Where it's over 0.1 eV the lower, those comparisons leave out the other methods' values that involve this charge, as a film's means always do. They leave out those values in every method where HSE06's hole didn't stay at the defect, and r²SCAN's lies over 0.2 eV above one that spread or went elsewhere. A formation energy has the Fermi level at the same method's conduction edge, counts O from ½O₂ at rest, and has Kumagai and Oba's correction for a charge's images. A level (q/q′) is the Fermi level at which those charges' lowest forms tie. Unless they say otherwise, levels are counted from the same method's conduction edge in the perfect cell, with its atoms at rest, so a positive one is in the band. The valence edge is that cell's highest filled level, and a level under it means that the holes would rather be in the band. Two charges' forms may lie at different places, and what is calculated from both then includes the energy of that move. A site that has no such form, as one that traps nothing, has no value. At 30 sites of ten such defects in three compositions, r²SCAN's search was repeated with up to twice the starts and other random shakes. Of their 55 forms, 51 kept their energy within 0.05 eV. The other four differed by 0.3 to 0.5 eV (20 to 35% of r²SCAN's mean gap), two each way, so a search can miss a lower form. In cells four times as large, relaxed again in r²SCAN at the lower cutoff and with no new search, 55 formation energies moved by 0.13 eV, and 39 levels by 0.12 (root mean squares; both about 9% of that gap). Those of charged added O, of two holes and of two trapped electrons moved by up to 0.5. At the same structures, 16 r²SCAN levels differed in VASP by 0.04 eV, and 47 formation energies by 0.08 (root mean squares; 3 and 6% of that gap). From each method's conduction edge, 27 two-electron levels of added O, and of N, F or Cl in an O's place, lay on average 0.60 eV higher in r²SCAN than in the RPA with G₀W₀'s edge, and 0.42 higher in HSE06 (20 and 14% of G₀W₀'s gap). DD-PBE0's and HISS's differed from the RPA's by 2 and 4% of it (root mean squares). No energy or level of this defect in an amorphous film was compared with a measurement, so those and their trends with composition are unchecked. We found no sound measured energy of a peroxide of In, Ga or Zn. In crystals, the enthalpies of making Li₂O₂, SrO₂ and BaO₂ from their metals' oxides and O₂ were compared with measured ones, at 298 K and with r²SCAN's harmonic modes. HSE06's were too high by 0.29 eV for each added O (a root mean square; 49% of their size), which misses our bar of 0.2 eV, DD-PBE0's by 49%, HISS's by 41% and r²SCAN's by 27%. HSE06's changes between metals were off by 17% of the measured changes, within our bar of 50%. HSE06's gap of amorphous InGaZnO₄ is 21% under measured ones, and DD-PBE0's and HISS's are 8 to 9% over."], "members": [{"member": "cell 1, site 74", "r²SCAN": -0.54, "HSE06": -1.13, "DD-PBE0": -1.43, "HSE06, relaxed": -1.08}, {"member": "cell 1, site 97", "r²SCAN": -0.54, "HSE06": -1.13, "DD-PBE0": -1.43, "HSE06, relaxed": -1.08}, {"member": "cell 2, site 135", "r²SCAN": -0.41, "HSE06": -1.01, "DD-PBE0": -1.31, "HSE06, relaxed": -0.86}, {"member": "cell 2, site 93", "HSE06, relaxed": -1.29}, {"member": "cell 3, site 123", "note": "A form of it settled lower while its hops were searched.", "r²SCAN": -0.62, "HSE06": -1.24, "DD-PBE0": -1.56, "HSE06, relaxed": -1.15}, {"member": "cell 3, site 139", "note": "Its charges' forms lie 4.0 Å apart.", "r²SCAN": -0.39, "HSE06": -1.04, "DD-PBE0": -1.36, "HSE06, relaxed": -0.9}, {"member": "cell 4, site 126", "r²SCAN": -0.41, "HSE06": -0.82, "DD-PBE0": -1.12, "HSE06, relaxed": -0.81}, {"member": "cell 4, site 161", "r²SCAN": -0.48, "HSE06": -0.9, "DD-PBE0": -1.21, "HSE06, relaxed": -0.92}, {"member": "cell 5, site 105", "note": "A form of it settled lower while its hops were searched.", "r²SCAN": -0.56, "HSE06": -1.02, "DD-PBE0": -1.31, "HSE06, relaxed": -1.06}, {"member": "cell 5, site 97", "r²SCAN": -0.98, "HSE06": -1.28, "DD-PBE0": -1.58, "HSE06, relaxed": -1.33}, {"member": "cell 6, site 148", "note": "One of its forms is shallow in r²SCAN.", "r²SCAN": -0.36, "HSE06": -0.66, "DD-PBE0": -0.96, "HSE06, relaxed": -0.7}, {"member": "cell 6, site 82", "note": "One of its forms is shallow in r²SCAN.", "r²SCAN": -0.36, "HSE06": -0.66, "DD-PBE0": -0.96, "HSE06, relaxed": -0.7}, {"member": "cell 7, site 131", "note": "Its charges' forms lie 2.6 Å apart.", "r²SCAN": -0.54, "HSE06": -1.01, "DD-PBE0": -1.31, "HSE06, relaxed": -0.94}, {"member": "cell 7, site 147", "note": "A form of it settled lower while its hops were searched.", "r²SCAN": -0.93, "DD-PBE0": -1.47, "HSE06, relaxed": -1.21}]}, {"quantity": "the level (0/−2) over the valence edge, in eV", "methods_and_checks": ["Plane-wave PAW DFT in our DFT code, in periodic amorphous cells of about 72 metal atoms that a learned potential quenched and r²SCAN relaxed. r²SCAN found the structures, and the hybrids are single points there. DD-PBE0 has 1/ε∞ of exact exchange, and HISS is a double range-separated hybrid. Each site is an O that was chosen at random, apart from its cell's others. \"HSE06, relaxed\" is no single point, but has each structure converged again in HSE06. At each charge DFT relaxed starting structures about the site. Where a first round of those gave a form of the wanted sort, with an even number of electrons, a learned potential proposed more. The lowest form of that sort was taken, which needn't be the lowest in the cell. Where hops were searched, it then settled, step by step, into any lower minimum that it reaches with its charge kept, either over less than 0.2 eV or, if that minimum is no hop away, by a way no higher than its lowest hop. The film wasn't annealed about it. At −2 the added O is an oxide ion like the rest, and is taken to be the one that is left over when all O are matched to the perfect film's sites by the least movement. At 0 two O are bonded, as a peroxide. The first starts lay within about 3.5 Å of the chosen O, and were followed wherever they relaxed to. The charge −1, which has one hole within 4.2 Å of the added O, was searched from their forms. A single hole counts as trapped if two atoms have at least 0.45 of its spin in r²SCAN, by Hirshfeld's moments. r²SCAN tends to spread a hole, and to distort the film too little about it. It may find none where a hybrid would, and the hybrids' single points may bind one too weakly. That, or a missed form, would make the correlation energy U too low. So a hole was also relaxed in HSE06 directly, with the metals pushed back from one O near the defect, and the spin set there. It began from r²SCAN's lowest minimum, or from the form with no hole, and r²SCAN's starts may include its result. In \"HSE06, relaxed\", levels and comparisons between sites take the lower of the two forms, unless that hole went over 4.2 Å away. Where it's over 0.1 eV the lower, those comparisons leave out the other methods' values that involve this charge, as a film's means always do. They leave out those values in every method where HSE06's hole didn't stay at the defect, and r²SCAN's lies over 0.2 eV above one that spread or went elsewhere. A formation energy has the Fermi level at the same method's conduction edge, counts O from ½O₂ at rest, and has Kumagai and Oba's correction for a charge's images. A level (q/q′) is the Fermi level at which those charges' lowest forms tie. Unless they say otherwise, levels are counted from the same method's conduction edge in the perfect cell, with its atoms at rest, so a positive one is in the band. The valence edge is that cell's highest filled level, and a level under it means that the holes would rather be in the band. Two charges' forms may lie at different places, and what is calculated from both then includes the energy of that move. A site that has no such form, as one that traps nothing, has no value. At 30 sites of ten such defects in three compositions, r²SCAN's search was repeated with up to twice the starts and other random shakes. Of their 55 forms, 51 kept their energy within 0.05 eV. The other four differed by 0.3 to 0.5 eV (20 to 35% of r²SCAN's mean gap), two each way, so a search can miss a lower form. In cells four times as large, relaxed again in r²SCAN at the lower cutoff and with no new search, 55 formation energies moved by 0.13 eV, and 39 levels by 0.12 (root mean squares; both about 9% of that gap). Those of charged added O, of two holes and of two trapped electrons moved by up to 0.5. At the same structures, 16 r²SCAN levels differed in VASP by 0.04 eV, and 47 formation energies by 0.08 (root mean squares; 3 and 6% of that gap). From each method's conduction edge, 27 two-electron levels of added O, and of N, F or Cl in an O's place, lay on average 0.60 eV higher in r²SCAN than in the RPA with G₀W₀'s edge, and 0.42 higher in HSE06 (20 and 14% of G₀W₀'s gap). DD-PBE0's and HISS's differed from the RPA's by 2 and 4% of it (root mean squares). No energy or level of this defect in an amorphous film was compared with a measurement, so those and their trends with composition are unchecked. We found no sound measured energy of a peroxide of In, Ga or Zn. In crystals, the enthalpies of making Li₂O₂, SrO₂ and BaO₂ from their metals' oxides and O₂ were compared with measured ones, at 298 K and with r²SCAN's harmonic modes. HSE06's were too high by 0.29 eV for each added O (a root mean square; 49% of their size), which misses our bar of 0.2 eV, DD-PBE0's by 49%, HISS's by 41% and r²SCAN's by 27%. HSE06's changes between metals were off by 17% of the measured changes, within our bar of 50%. HSE06's gap of amorphous InGaZnO₄ is 21% under measured ones, and DD-PBE0's and HISS's are 8 to 9% over."], "members": [{"member": "cell 1, site 74", "note": "Its charges' forms lie 7.1 Å apart.", "r²SCAN": 0.61, "HSE06": 1.6, "DD-PBE0": 1.97, "HSE06, relaxed": 1.65}, {"member": "cell 1, site 97", "note": "Its charges' forms lie 5.0 Å apart.", "r²SCAN": 0.43, "HSE06": 1.43, "DD-PBE0": 1.79, "HSE06, relaxed": 1.47}, {"member": "cell 2, site 135", "r²SCAN": 0.5, "HSE06": 1.49, "DD-PBE0": 1.86, "HSE06, relaxed": 1.5}, {"member": "cell 2, site 93", "note": "Its charges' forms lie 2.2 Å apart.", "r²SCAN": 0.25, "HSE06": 1.21, "DD-PBE0": 1.58, "HSE06, relaxed": 1.23}, {"member": "cell 3, site 123", "note": "Its charges' forms lie 7.8 Å apart. A form of it settled lower while its hops were searched.", "r²SCAN": 0.21, "HSE06": 1.09, "DD-PBE0": 1.46}, {"member": "cell 3, site 139", "note": "Its charges' forms lie 6.8 Å apart. A form of it settled lower while its hops were searched.", "r²SCAN": 0.49, "HSE06": 1.38, "DD-PBE0": 1.75, "HSE06, relaxed": 1.43}, {"member": "cell 4, site 126", "note": "Its charges' forms lie 5.6 Å apart.", "r²SCAN": 0.56, "HSE06": 1.48, "DD-PBE0": 1.86, "HSE06, relaxed": 1.53}, {"member": "cell 4, site 161", "note": "Its charges' forms lie 5.3 Å apart.", "r²SCAN": 0.71, "HSE06": 1.56, "DD-PBE0": 1.93, "HSE06, relaxed": 1.6}, {"member": "cell 5, site 105", "note": "Its charges' forms lie 6.8 Å apart. A form of it settled lower while its hops were searched.", "r²SCAN": 0.55, "HSE06": 1.4, "DD-PBE0": 1.77, "HSE06, relaxed": 1.39}, {"member": "cell 5, site 97", "note": "Its charges' forms lie 5.8 Å apart.", "r²SCAN": 0.41, "HSE06": 1.38, "DD-PBE0": 1.74, "HSE06, relaxed": 1.4}, {"member": "cell 6, site 148", "note": "Its charges' forms lie 7.0 Å apart. One of its forms is shallow in r²SCAN.", "r²SCAN": 0.51, "HSE06": 1.47, "DD-PBE0": 1.84, "HSE06, relaxed": 1.51}, {"member": "cell 6, site 82", "note": "Its charges' forms lie 4.5 Å apart. One of its forms is shallow in r²SCAN.", "r²SCAN": 0.4, "HSE06": 1.36, "DD-PBE0": 1.73, "HSE06, relaxed": 1.39}, {"member": "cell 7, site 131", "note": "Its charges' forms lie 4.1 Å apart.", "r²SCAN": 0.56, "HSE06": 1.51, "DD-PBE0": 1.88}, {"member": "cell 7, site 147", "note": "Its charges' forms lie 5.5 Å apart. A form of it settled lower while its hops were searched.", "r²SCAN": 0.11, "HSE06": 1.08, "DD-PBE0": 1.45, "HSE06, relaxed": 1.11}], "agreement": {"margin": 0.05, "all methods": {"on_each_member's_sign": {"agree": 14, "disagree": 0}, "on_each_pair's_order": {"agree": 58, "disagree": 4, "too_close_to_tell": 29}}, "HSE06 against r²SCAN": {"on_each_member's_sign": {"agree": 14, "disagree": 0}, "on_each_pair's_order": {"agree": 61, "disagree": 0, "too_close_to_tell": 30}, "mean_difference": 0.939, "mean_absolute_difference_as_percent_of_the_mean_size": 208.6, "mean_absolute_difference_in_changes_between_members_as_percent_of_their_mean_size": 31.2}, "DD-PBE0 against r²SCAN": {"on_each_member's_sign": {"agree": 14, "disagree": 0}, "on_each_pair's_order": {"agree": 62, "disagree": 0, "too_close_to_tell": 29}, "mean_difference": 1.31, "mean_absolute_difference_as_percent_of_the_mean_size": 290.6, "mean_absolute_difference_in_changes_between_members_as_percent_of_their_mean_size": 29.8}, "HSE06, relaxed against r²SCAN": {"on_each_member's_sign": {"agree": 12, "disagree": 0}, "on_each_pair's_order": {"agree": 44, "disagree": 1, "too_close_to_tell": 21}, "mean_difference": 0.973, "mean_absolute_difference_as_percent_of_the_mean_size": 211.2, "mean_absolute_difference_in_changes_between_members_as_percent_of_their_mean_size": 35.1}}}, {"quantity": "the level (0/−1) over the valence edge, in eV", "methods_and_checks": ["Plane-wave PAW DFT in our DFT code, in periodic amorphous cells of about 72 metal atoms that a learned potential quenched and r²SCAN relaxed. r²SCAN found the structures, and the hybrids are single points there. DD-PBE0 has 1/ε∞ of exact exchange, and HISS is a double range-separated hybrid. Each site is an O that was chosen at random, apart from its cell's others. \"HSE06, relaxed\" is no single point, but has each structure converged again in HSE06. At each charge DFT relaxed starting structures about the site. Where a first round of those gave a form of the wanted sort, with an even number of electrons, a learned potential proposed more. The lowest form of that sort was taken, which needn't be the lowest in the cell. Where hops were searched, it then settled, step by step, into any lower minimum that it reaches with its charge kept, either over less than 0.2 eV or, if that minimum is no hop away, by a way no higher than its lowest hop. The film wasn't annealed about it. At −2 the added O is an oxide ion like the rest, and is taken to be the one that is left over when all O are matched to the perfect film's sites by the least movement. At 0 two O are bonded, as a peroxide. The first starts lay within about 3.5 Å of the chosen O, and were followed wherever they relaxed to. The charge −1, which has one hole within 4.2 Å of the added O, was searched from their forms. A single hole counts as trapped if two atoms have at least 0.45 of its spin in r²SCAN, by Hirshfeld's moments. r²SCAN tends to spread a hole, and to distort the film too little about it. It may find none where a hybrid would, and the hybrids' single points may bind one too weakly. That, or a missed form, would make the correlation energy U too low. So a hole was also relaxed in HSE06 directly, with the metals pushed back from one O near the defect, and the spin set there. It began from r²SCAN's lowest minimum, or from the form with no hole, and r²SCAN's starts may include its result. In \"HSE06, relaxed\", levels and comparisons between sites take the lower of the two forms, unless that hole went over 4.2 Å away. Where it's over 0.1 eV the lower, those comparisons leave out the other methods' values that involve this charge, as a film's means always do. They leave out those values in every method where HSE06's hole didn't stay at the defect, and r²SCAN's lies over 0.2 eV above one that spread or went elsewhere. A formation energy has the Fermi level at the same method's conduction edge, counts O from ½O₂ at rest, and has Kumagai and Oba's correction for a charge's images. A level (q/q′) is the Fermi level at which those charges' lowest forms tie. Unless they say otherwise, levels are counted from the same method's conduction edge in the perfect cell, with its atoms at rest, so a positive one is in the band. The valence edge is that cell's highest filled level, and a level under it means that the holes would rather be in the band. Two charges' forms may lie at different places, and what is calculated from both then includes the energy of that move. A site that has no such form, as one that traps nothing, has no value. At 30 sites of ten such defects in three compositions, r²SCAN's search was repeated with up to twice the starts and other random shakes. Of their 55 forms, 51 kept their energy within 0.05 eV. The other four differed by 0.3 to 0.5 eV (20 to 35% of r²SCAN's mean gap), two each way, so a search can miss a lower form. In cells four times as large, relaxed again in r²SCAN at the lower cutoff and with no new search, 55 formation energies moved by 0.13 eV, and 39 levels by 0.12 (root mean squares; both about 9% of that gap). Those of charged added O, of two holes and of two trapped electrons moved by up to 0.5. At the same structures, 16 r²SCAN levels differed in VASP by 0.04 eV, and 47 formation energies by 0.08 (root mean squares; 3 and 6% of that gap). From each method's conduction edge, 27 two-electron levels of added O, and of N, F or Cl in an O's place, lay on average 0.60 eV higher in r²SCAN than in the RPA with G₀W₀'s edge, and 0.42 higher in HSE06 (20 and 14% of G₀W₀'s gap). DD-PBE0's and HISS's differed from the RPA's by 2 and 4% of it (root mean squares). No energy or level of this defect in an amorphous film was compared with a measurement, so those and their trends with composition are unchecked. We found no sound measured energy of a peroxide of In, Ga or Zn. In crystals, the enthalpies of making Li₂O₂, SrO₂ and BaO₂ from their metals' oxides and O₂ were compared with measured ones, at 298 K and with r²SCAN's harmonic modes. HSE06's were too high by 0.29 eV for each added O (a root mean square; 49% of their size), which misses our bar of 0.2 eV, DD-PBE0's by 49%, HISS's by 41% and r²SCAN's by 27%. HSE06's changes between metals were off by 17% of the measured changes, within our bar of 50%. HSE06's gap of amorphous InGaZnO₄ is 21% under measured ones, and DD-PBE0's and HISS's are 8 to 9% over."], "members": [{"member": "cell 1, site 74", "note": "Its charges' forms lie 7.1 Å apart.", "r²SCAN": 0.76, "HSE06": 2.23, "DD-PBE0": 2.61, "HSE06, relaxed": 2.2}, {"member": "cell 1, site 97", "note": "Its charges' forms lie 5.0 Å apart.", "r²SCAN": 0.4, "HSE06": 1.89, "DD-PBE0": 2.26, "HSE06, relaxed": 1.86}, {"member": "cell 2, site 135", "r²SCAN": 0.53, "HSE06": 2.0, "DD-PBE0": 2.37, "HSE06, relaxed": 1.82}, {"member": "cell 2, site 93", "note": "Its charges' forms lie 2.2 Å apart.", "HSE06, relaxed": 1.7}, {"member": "cell 3, site 123", "note": "Its charges' forms lie 7.7 Å apart.", "r²SCAN": 0.21, "HSE06": 1.56, "DD-PBE0": 1.95}, {"member": "cell 3, site 139", "note": "Its charges' forms lie 3.0 Å apart. A form of it settled lower while its hops were searched.", "r²SCAN": 0.53, "HSE06": 1.94, "DD-PBE0": 2.33, "HSE06, relaxed": 1.83}, {"member": "cell 4, site 126", "note": "Its charges' forms lie 5.5 Å apart.", "r²SCAN": 0.63, "HSE06": 1.84, "DD-PBE0": 2.22, "HSE06, relaxed": 1.86}, {"member": "cell 4, site 161", "note": "Its charges' forms lie 5.3 Å apart.", "r²SCAN": 0.99, "HSE06": 2.08, "DD-PBE0": 2.47, "HSE06, relaxed": 2.12}, {"member": "cell 5, site 105", "note": "Its charges' forms lie 6.6 Å apart.", "r²SCAN": 0.67, "HSE06": 1.75, "DD-PBE0": 2.12, "HSE06, relaxed": 1.72}, {"member": "cell 5, site 97", "note": "Its charges' forms lie 6.0 Å apart.", "r²SCAN": 0.81, "HSE06": 1.97, "DD-PBE0": 2.33, "HSE06, relaxed": 2.0}, {"member": "cell 6, site 148", "note": "Its charges' forms lie 7.1 Å apart.", "r²SCAN": 0.51, "HSE06": 1.66, "DD-PBE0": 2.03, "HSE06, relaxed": 1.71}, {"member": "cell 6, site 82", "note": "Its charges' forms lie 4.4 Å apart.", "r²SCAN": 0.29, "HSE06": 1.44, "DD-PBE0": 1.81, "HSE06, relaxed": 1.47}, {"member": "cell 7, site 131", "r²SCAN": 0.88, "HSE06": 2.14, "DD-PBE0": 2.52}, {"member": "cell 7, site 147", "note": "Its charges' forms lie 5.2 Å apart. A form of it settled lower while its hops were searched.", "r²SCAN": 0.37, "HSE06": 1.45, "DD-PBE0": 1.82, "HSE06, relaxed": 1.49}], "agreement": {"margin": 0.05, "all methods": {"on_each_member's_sign": {"agree": 13, "disagree": 0}, "on_each_pair's_order": {"agree": 47, "disagree": 20, "too_close_to_tell": 11}}, "HSE06 against r²SCAN": {"on_each_member's_sign": {"agree": 13, "disagree": 0}, "on_each_pair's_order": {"agree": 56, "disagree": 11, "too_close_to_tell": 11}, "mean_difference": 1.26, "mean_absolute_difference_as_percent_of_the_mean_size": 216.0, "mean_absolute_difference_in_changes_between_members_as_percent_of_their_mean_size": 66.2}, "DD-PBE0 against r²SCAN": {"on_each_member's_sign": {"agree": 13, "disagree": 0}, "on_each_pair's_order": {"agree": 57, "disagree": 10, "too_close_to_tell": 11}, "mean_difference": 1.64, "mean_absolute_difference_as_percent_of_the_mean_size": 280.5, "mean_absolute_difference_in_changes_between_members_as_percent_of_their_mean_size": 67.0}, "HSE06, relaxed against r²SCAN": {"on_each_member's_sign": {"agree": 11, "disagree": 0}, "on_each_pair's_order": {"agree": 37, "disagree": 5, "too_close_to_tell": 13}, "mean_difference": 1.24, "mean_absolute_difference_as_percent_of_the_mean_size": 209.4, "mean_absolute_difference_in_changes_between_members_as_percent_of_their_mean_size": 60.7}}}, {"quantity": "the level (−1/−2) over the valence edge, in eV", "methods_and_checks": ["Plane-wave PAW DFT in our DFT code, in periodic amorphous cells of about 72 metal atoms that a learned potential quenched and r²SCAN relaxed. r²SCAN found the structures, and the hybrids are single points there. DD-PBE0 has 1/ε∞ of exact exchange, and HISS is a double range-separated hybrid. Each site is an O that was chosen at random, apart from its cell's others. \"HSE06, relaxed\" is no single point, but has each structure converged again in HSE06. At each charge DFT relaxed starting structures about the site. Where a first round of those gave a form of the wanted sort, with an even number of electrons, a learned potential proposed more. The lowest form of that sort was taken, which needn't be the lowest in the cell. Where hops were searched, it then settled, step by step, into any lower minimum that it reaches with its charge kept, either over less than 0.2 eV or, if that minimum is no hop away, by a way no higher than its lowest hop. The film wasn't annealed about it. At −2 the added O is an oxide ion like the rest, and is taken to be the one that is left over when all O are matched to the perfect film's sites by the least movement. At 0 two O are bonded, as a peroxide. The first starts lay within about 3.5 Å of the chosen O, and were followed wherever they relaxed to. The charge −1, which has one hole within 4.2 Å of the added O, was searched from their forms. A single hole counts as trapped if two atoms have at least 0.45 of its spin in r²SCAN, by Hirshfeld's moments. r²SCAN tends to spread a hole, and to distort the film too little about it. It may find none where a hybrid would, and the hybrids' single points may bind one too weakly. That, or a missed form, would make the correlation energy U too low. So a hole was also relaxed in HSE06 directly, with the metals pushed back from one O near the defect, and the spin set there. It began from r²SCAN's lowest minimum, or from the form with no hole, and r²SCAN's starts may include its result. In \"HSE06, relaxed\", levels and comparisons between sites take the lower of the two forms, unless that hole went over 4.2 Å away. Where it's over 0.1 eV the lower, those comparisons leave out the other methods' values that involve this charge, as a film's means always do. They leave out those values in every method where HSE06's hole didn't stay at the defect, and r²SCAN's lies over 0.2 eV above one that spread or went elsewhere. A formation energy has the Fermi level at the same method's conduction edge, counts O from ½O₂ at rest, and has Kumagai and Oba's correction for a charge's images. A level (q/q′) is the Fermi level at which those charges' lowest forms tie. Unless they say otherwise, levels are counted from the same method's conduction edge in the perfect cell, with its atoms at rest, so a positive one is in the band. The valence edge is that cell's highest filled level, and a level under it means that the holes would rather be in the band. Two charges' forms may lie at different places, and what is calculated from both then includes the energy of that move. A site that has no such form, as one that traps nothing, has no value. At 30 sites of ten such defects in three compositions, r²SCAN's search was repeated with up to twice the starts and other random shakes. Of their 55 forms, 51 kept their energy within 0.05 eV. The other four differed by 0.3 to 0.5 eV (20 to 35% of r²SCAN's mean gap), two each way, so a search can miss a lower form. In cells four times as large, relaxed again in r²SCAN at the lower cutoff and with no new search, 55 formation energies moved by 0.13 eV, and 39 levels by 0.12 (root mean squares; both about 9% of that gap). Those of charged added O, of two holes and of two trapped electrons moved by up to 0.5. At the same structures, 16 r²SCAN levels differed in VASP by 0.04 eV, and 47 formation energies by 0.08 (root mean squares; 3 and 6% of that gap). From each method's conduction edge, 27 two-electron levels of added O, and of N, F or Cl in an O's place, lay on average 0.60 eV higher in r²SCAN than in the RPA with G₀W₀'s edge, and 0.42 higher in HSE06 (20 and 14% of G₀W₀'s gap). DD-PBE0's and HISS's differed from the RPA's by 2 and 4% of it (root mean squares). No energy or level of this defect in an amorphous film was compared with a measurement, so those and their trends with composition are unchecked. We found no sound measured energy of a peroxide of In, Ga or Zn. In crystals, the enthalpies of making Li₂O₂, SrO₂ and BaO₂ from their metals' oxides and O₂ were compared with measured ones, at 298 K and with r²SCAN's harmonic modes. HSE06's were too high by 0.29 eV for each added O (a root mean square; 49% of their size), which misses our bar of 0.2 eV, DD-PBE0's by 49%, HISS's by 41% and r²SCAN's by 27%. HSE06's changes between metals were off by 17% of the measured changes, within our bar of 50%. HSE06's gap of amorphous InGaZnO₄ is 21% under measured ones, and DD-PBE0's and HISS's are 8 to 9% over."], "members": [{"member": "cell 1, site 74", "r²SCAN": 0.46, "HSE06": 0.97, "DD-PBE0": 1.33, "HSE06, relaxed": 1.09}, {"member": "cell 1, site 97", "r²SCAN": 0.46, "HSE06": 0.97, "DD-PBE0": 1.33, "HSE06, relaxed": 1.09}, {"member": "cell 2, site 135", "r²SCAN": 0.48, "HSE06": 0.99, "DD-PBE0": 1.35}, {"member": "cell 2, site 93", "HSE06, relaxed": 0.75}, {"member": "cell 3, site 123", "note": "A form of it settled lower while its hops were searched.", "r²SCAN": 0.22, "HSE06": 0.63, "DD-PBE0": 0.97, "HSE06, relaxed": 0.79}, {"member": "cell 3, site 139", "note": "Its charges' forms lie 4.0 Å apart.", "r²SCAN": 0.44, "HSE06": 0.83, "DD-PBE0": 1.17, "HSE06, relaxed": 1.04}, {"member": "cell 4, site 126", "r²SCAN": 0.5, "HSE06": 1.12, "DD-PBE0": 1.49, "HSE06, relaxed": 1.19}, {"member": "cell 4, site 161", "r²SCAN": 0.43, "HSE06": 1.03, "DD-PBE0": 1.4, "HSE06, relaxed": 1.09}, {"member": "cell 5, site 105", "note": "A form of it settled lower while its hops were searched.", "r²SCAN": 0.43, "HSE06": 1.05, "DD-PBE0": 1.43, "HSE06, relaxed": 1.06}, {"member": "cell 5, site 97", "r²SCAN": 0.01, "HSE06": 0.79, "DD-PBE0": 1.16, "HSE06, relaxed": 0.79}, {"member": "cell 6, site 148", "note": "One of its forms is shallow in r²SCAN.", "r²SCAN": 0.52, "HSE06": 1.28, "DD-PBE0": 1.65, "HSE06, relaxed": 1.32}, {"member": "cell 6, site 82", "note": "One of its forms is shallow in r²SCAN.", "r²SCAN": 0.52, "HSE06": 1.28, "DD-PBE0": 1.65, "HSE06, relaxed": 1.32}, {"member": "cell 7, site 131", "note": "Its charges' forms lie 2.6 Å apart.", "r²SCAN": 0.24, "HSE06": 0.88, "DD-PBE0": 1.24, "HSE06, relaxed": 1.01}, {"member": "cell 7, site 147", "note": "A form of it settled lower while its hops were searched.", "r²SCAN": -0.14, "HSE06": 0.71, "DD-PBE0": 1.08, "HSE06, relaxed": 0.74}]}, {"quantity": "the correlation energy U, which is the second electron's level less the first's, in eV", "methods_and_checks": ["Plane-wave PAW DFT in our DFT code, in periodic amorphous cells of about 72 metal atoms that a learned potential quenched and r²SCAN relaxed. r²SCAN found the structures, and the hybrids are single points there. DD-PBE0 has 1/ε∞ of exact exchange, and HISS is a double range-separated hybrid. Each site is an O that was chosen at random, apart from its cell's others. \"HSE06, relaxed\" is no single point, but has each structure converged again in HSE06. At each charge DFT relaxed starting structures about the site. Where a first round of those gave a form of the wanted sort, with an even number of electrons, a learned potential proposed more. The lowest form of that sort was taken, which needn't be the lowest in the cell. Where hops were searched, it then settled, step by step, into any lower minimum that it reaches with its charge kept, either over less than 0.2 eV or, if that minimum is no hop away, by a way no higher than its lowest hop. The film wasn't annealed about it. At −2 the added O is an oxide ion like the rest, and is taken to be the one that is left over when all O are matched to the perfect film's sites by the least movement. At 0 two O are bonded, as a peroxide. The first starts lay within about 3.5 Å of the chosen O, and were followed wherever they relaxed to. The charge −1, which has one hole within 4.2 Å of the added O, was searched from their forms. A single hole counts as trapped if two atoms have at least 0.45 of its spin in r²SCAN, by Hirshfeld's moments. r²SCAN tends to spread a hole, and to distort the film too little about it. It may find none where a hybrid would, and the hybrids' single points may bind one too weakly. That, or a missed form, would make the correlation energy U too low. So a hole was also relaxed in HSE06 directly, with the metals pushed back from one O near the defect, and the spin set there. It began from r²SCAN's lowest minimum, or from the form with no hole, and r²SCAN's starts may include its result. In \"HSE06, relaxed\", levels and comparisons between sites take the lower of the two forms, unless that hole went over 4.2 Å away. Where it's over 0.1 eV the lower, those comparisons leave out the other methods' values that involve this charge, as a film's means always do. They leave out those values in every method where HSE06's hole didn't stay at the defect, and r²SCAN's lies over 0.2 eV above one that spread or went elsewhere. A formation energy has the Fermi level at the same method's conduction edge, counts O from ½O₂ at rest, and has Kumagai and Oba's correction for a charge's images. A level (q/q′) is the Fermi level at which those charges' lowest forms tie. Unless they say otherwise, levels are counted from the same method's conduction edge in the perfect cell, with its atoms at rest, so a positive one is in the band. The valence edge is that cell's highest filled level, and a level under it means that the holes would rather be in the band. Two charges' forms may lie at different places, and what is calculated from both then includes the energy of that move. A site that has no such form, as one that traps nothing, has no value. At 30 sites of ten such defects in three compositions, r²SCAN's search was repeated with up to twice the starts and other random shakes. Of their 55 forms, 51 kept their energy within 0.05 eV. The other four differed by 0.3 to 0.5 eV (20 to 35% of r²SCAN's mean gap), two each way, so a search can miss a lower form. In cells four times as large, relaxed again in r²SCAN at the lower cutoff and with no new search, 55 formation energies moved by 0.13 eV, and 39 levels by 0.12 (root mean squares; both about 9% of that gap). Those of charged added O, of two holes and of two trapped electrons moved by up to 0.5. At the same structures, 16 r²SCAN levels differed in VASP by 0.04 eV, and 47 formation energies by 0.08 (root mean squares; 3 and 6% of that gap). From each method's conduction edge, 27 two-electron levels of added O, and of N, F or Cl in an O's place, lay on average 0.60 eV higher in r²SCAN than in the RPA with G₀W₀'s edge, and 0.42 higher in HSE06 (20 and 14% of G₀W₀'s gap). DD-PBE0's and HISS's differed from the RPA's by 2 and 4% of it (root mean squares). No energy or level of this defect in an amorphous film was compared with a measurement, so those and their trends with composition are unchecked. We found no sound measured energy of a peroxide of In, Ga or Zn. In crystals, the enthalpies of making Li₂O₂, SrO₂ and BaO₂ from their metals' oxides and O₂ were compared with measured ones, at 298 K and with r²SCAN's harmonic modes. HSE06's were too high by 0.29 eV for each added O (a root mean square; 49% of their size), which misses our bar of 0.2 eV, DD-PBE0's by 49%, HISS's by 41% and r²SCAN's by 27%. HSE06's changes between metals were off by 17% of the measured changes, within our bar of 50%. HSE06's gap of amorphous InGaZnO₄ is 21% under measured ones, and DD-PBE0's and HISS's are 8 to 9% over."], "members": [{"member": "cell 1, site 74", "note": "Its charges' forms lie up to 7.1 Å apart.", "r²SCAN": -0.3, "HSE06": -1.27, "DD-PBE0": -1.29, "HSE06, relaxed": -1.11}, {"member": "cell 1, site 97", "note": "Its charges' forms lie up to 5.0 Å apart.", "r²SCAN": 0.06, "HSE06": -0.92, "DD-PBE0": -0.94, "HSE06, relaxed": -0.76}, {"member": "cell 2, site 135", "r²SCAN": -0.06, "HSE06": -1.01, "DD-PBE0": -1.02, "HSE06, relaxed": -0.63}, {"member": "cell 2, site 93", "note": "Its charges' forms lie up to 2.2 Å apart.", "HSE06, relaxed": -0.94}, {"member": "cell 3, site 123", "note": "Its charges' forms lie up to 7.8 Å apart. A form of it settled lower while its hops were searched.", "r²SCAN": 0.01, "HSE06": -0.93, "DD-PBE0": -0.98}, {"member": "cell 3, site 139", "note": "Its charges' forms lie up to 6.8 Å apart. A form of it settled lower while its hops were searched.", "r²SCAN": -0.1, "HSE06": -1.11, "DD-PBE0": -1.15, "HSE06, relaxed": -0.79}, {"member": "cell 4, site 126", "note": "Its charges' forms lie up to 5.6 Å apart.", "r²SCAN": -0.13, "HSE06": -0.72, "DD-PBE0": -0.73, "HSE06, relaxed": -0.67}, {"member": "cell 4, site 161", "note": "Its charges' forms lie up to 5.3 Å apart.", "r²SCAN": -0.56, "HSE06": -1.05, "DD-PBE0": -1.07, "HSE06, relaxed": -1.04}, {"member": "cell 5, site 105", "note": "Its charges' forms lie up to 6.8 Å apart. A form of it settled lower while its hops were searched.", "r²SCAN": -0.24, "HSE06": -0.7, "DD-PBE0": -0.69, "HSE06, relaxed": -0.66}, {"member": "cell 5, site 97", "note": "Its charges' forms lie up to 6.0 Å apart.", "r²SCAN": -0.8, "HSE06, relaxed": -1.21}, {"member": "cell 6, site 148", "note": "Its charges' forms lie up to 7.1 Å apart. One of its forms is shallow in r²SCAN.", "r²SCAN": 0.01, "HSE06": -0.38, "DD-PBE0": -0.38, "HSE06, relaxed": -0.4}, {"member": "cell 6, site 82", "note": "Its charges' forms lie up to 4.5 Å apart. One of its forms is shallow in r²SCAN.", "r²SCAN": 0.22, "HSE06": -0.16, "DD-PBE0": -0.16, "HSE06, relaxed": -0.15}, {"member": "cell 7, site 131", "note": "Its charges' forms lie up to 4.1 Å apart.", "r²SCAN": -0.64, "HSE06": -1.26, "DD-PBE0": -1.28}, {"member": "cell 7, site 147", "note": "Its charges' forms lie up to 5.5 Å apart. A form of it settled lower while its hops were searched.", "r²SCAN": -0.51, "HSE06": -0.75, "DD-PBE0": -0.74, "HSE06, relaxed": -0.75}]}, {"quantity": "the formation energy at charge 0, in eV", "methods_and_checks": ["Plane-wave PAW DFT in our DFT code, in periodic amorphous cells of about 72 metal atoms that a learned potential quenched and r²SCAN relaxed. r²SCAN found the structures, and the hybrids are single points there. DD-PBE0 has 1/ε∞ of exact exchange, and HISS is a double range-separated hybrid. Each site is an O that was chosen at random, apart from its cell's others. \"HSE06, relaxed\" is no single point, but has each structure converged again in HSE06. At each charge DFT relaxed starting structures about the site. Where a first round of those gave a form of the wanted sort, with an even number of electrons, a learned potential proposed more. The lowest form of that sort was taken, which needn't be the lowest in the cell. Where hops were searched, it then settled, step by step, into any lower minimum that it reaches with its charge kept, either over less than 0.2 eV or, if that minimum is no hop away, by a way no higher than its lowest hop. The film wasn't annealed about it. At −2 the added O is an oxide ion like the rest, and is taken to be the one that is left over when all O are matched to the perfect film's sites by the least movement. At 0 two O are bonded, as a peroxide. The first starts lay within about 3.5 Å of the chosen O, and were followed wherever they relaxed to. The charge −1, which has one hole within 4.2 Å of the added O, was searched from their forms. A single hole counts as trapped if two atoms have at least 0.45 of its spin in r²SCAN, by Hirshfeld's moments. r²SCAN tends to spread a hole, and to distort the film too little about it. It may find none where a hybrid would, and the hybrids' single points may bind one too weakly. That, or a missed form, would make the correlation energy U too low. So a hole was also relaxed in HSE06 directly, with the metals pushed back from one O near the defect, and the spin set there. It began from r²SCAN's lowest minimum, or from the form with no hole, and r²SCAN's starts may include its result. In \"HSE06, relaxed\", levels and comparisons between sites take the lower of the two forms, unless that hole went over 4.2 Å away. Where it's over 0.1 eV the lower, those comparisons leave out the other methods' values that involve this charge, as a film's means always do. They leave out those values in every method where HSE06's hole didn't stay at the defect, and r²SCAN's lies over 0.2 eV above one that spread or went elsewhere. A formation energy has the Fermi level at the same method's conduction edge, counts O from ½O₂ at rest, and has Kumagai and Oba's correction for a charge's images. A level (q/q′) is the Fermi level at which those charges' lowest forms tie. Unless they say otherwise, levels are counted from the same method's conduction edge in the perfect cell, with its atoms at rest, so a positive one is in the band. The valence edge is that cell's highest filled level, and a level under it means that the holes would rather be in the band. Two charges' forms may lie at different places, and what is calculated from both then includes the energy of that move. A site that has no such form, as one that traps nothing, has no value. At 30 sites of ten such defects in three compositions, r²SCAN's search was repeated with up to twice the starts and other random shakes. Of their 55 forms, 51 kept their energy within 0.05 eV. The other four differed by 0.3 to 0.5 eV (20 to 35% of r²SCAN's mean gap), two each way, so a search can miss a lower form. In cells four times as large, relaxed again in r²SCAN at the lower cutoff and with no new search, 55 formation energies moved by 0.13 eV, and 39 levels by 0.12 (root mean squares; both about 9% of that gap). Those of charged added O, of two holes and of two trapped electrons moved by up to 0.5. At the same structures, 16 r²SCAN levels differed in VASP by 0.04 eV, and 47 formation energies by 0.08 (root mean squares; 3 and 6% of that gap). From each method's conduction edge, 27 two-electron levels of added O, and of N, F or Cl in an O's place, lay on average 0.60 eV higher in r²SCAN than in the RPA with G₀W₀'s edge, and 0.42 higher in HSE06 (20 and 14% of G₀W₀'s gap). DD-PBE0's and HISS's differed from the RPA's by 2 and 4% of it (root mean squares). No energy or level of this defect in an amorphous film was compared with a measurement, so those and their trends with composition are unchecked. We found no sound measured energy of a peroxide of In, Ga or Zn. In crystals, the enthalpies of making Li₂O₂, SrO₂ and BaO₂ from their metals' oxides and O₂ were compared with measured ones, at 298 K and with r²SCAN's harmonic modes. HSE06's were too high by 0.29 eV for each added O (a root mean square; 49% of their size), which misses our bar of 0.2 eV, DD-PBE0's by 49%, HISS's by 41% and r²SCAN's by 27%. HSE06's changes between metals were off by 17% of the measured changes, within our bar of 50%. HSE06's gap of amorphous InGaZnO₄ is 21% under measured ones, and DD-PBE0's and HISS's are 8 to 9% over."], "members": [{"member": "cell 1, site 74", "r²SCAN": 0.5, "HSE06": 0.67, "DD-PBE0": 0.66, "HSE06, relaxed": 0.66}, {"member": "cell 1, site 97", "r²SCAN": 0.86, "HSE06": 1.01, "DD-PBE0": 1.01, "HSE06, relaxed": 1.01}, {"member": "cell 2, site 135", "r²SCAN": 0.86, "HSE06": 1.03, "DD-PBE0": 1.03, "HSE06, relaxed": 1.03}, {"member": "cell 2, site 93", "r²SCAN": 0.73, "HSE06": 0.83, "DD-PBE0": 0.82, "HSE06, relaxed": 0.83}, {"member": "cell 3, site 123", "r²SCAN": 0.89, "HSE06": 1.04, "DD-PBE0": 1.03}, {"member": "cell 3, site 139", "note": "A form of it settled lower while its hops were searched.", "r²SCAN": 0.79, "HSE06": 0.93, "DD-PBE0": 0.92, "HSE06, relaxed": 0.91}, {"member": "cell 4, site 126", "r²SCAN": 0.67, "HSE06": 0.84, "DD-PBE0": 0.83, "HSE06, relaxed": 0.83}, {"member": "cell 4, site 161", "r²SCAN": 0.47, "HSE06": 0.66, "DD-PBE0": 0.66, "HSE06, relaxed": 0.65}, {"member": "cell 5, site 105", "r²SCAN": 0.72, "HSE06": 0.92, "DD-PBE0": 0.92, "HSE06, relaxed": 0.91}, {"member": "cell 5, site 97", "r²SCAN": 0.75, "HSE06": 0.93, "DD-PBE0": 0.93, "HSE06, relaxed": 0.94}, {"member": "cell 6, site 148", "r²SCAN": 0.48, "HSE06": 0.65, "DD-PBE0": 0.65, "HSE06, relaxed": 0.63}, {"member": "cell 6, site 82", "r²SCAN": 0.7, "HSE06": 0.88, "DD-PBE0": 0.87, "HSE06, relaxed": 0.87}, {"member": "cell 7, site 131", "r²SCAN": 0.21, "HSE06": 0.35, "DD-PBE0": 0.34}, {"member": "cell 7, site 147", "note": "A form of it settled lower while its hops were searched.", "r²SCAN": 0.66, "HSE06": 0.93, "DD-PBE0": 0.92, "HSE06, relaxed": 0.91}], "agreement": {"margin": 0.05, "all methods": {"on_each_member's_sign": {"agree": 14, "disagree": 0}, "on_each_pair's_order": {"agree": 58, "disagree": 9, "too_close_to_tell": 24}}, "HSE06 against r²SCAN": {"on_each_member's_sign": {"agree": 14, "disagree": 0}, "on_each_pair's_order": {"agree": 67, "disagree": 1, "too_close_to_tell": 23}, "mean_difference": 0.17, "mean_absolute_difference_as_percent_of_the_mean_size": 25.6, "mean_absolute_difference_in_changes_between_members_as_percent_of_their_mean_size": 19.1}, "DD-PBE0 against r²SCAN": {"on_each_member's_sign": {"agree": 14, "disagree": 0}, "on_each_pair's_order": {"agree": 67, "disagree": 1, "too_close_to_tell": 23}, "mean_difference": 0.164, "mean_absolute_difference_as_percent_of_the_mean_size": 24.8, "mean_absolute_difference_in_changes_between_members_as_percent_of_their_mean_size": 20.5}, "HSE06, relaxed against r²SCAN": {"on_each_member's_sign": {"agree": 12, "disagree": 0}, "on_each_pair's_order": {"agree": 44, "disagree": 1, "too_close_to_tell": 21}, "mean_difference": 0.166, "mean_absolute_difference_as_percent_of_the_mean_size": 24.3, "mean_absolute_difference_in_changes_between_members_as_percent_of_their_mean_size": 26.5}}}, {"quantity": "the formation energy at charge −1, in eV", "methods_and_checks": ["Plane-wave PAW DFT in our DFT code, in periodic amorphous cells of about 72 metal atoms that a learned potential quenched and r²SCAN relaxed. r²SCAN found the structures, and the hybrids are single points there. DD-PBE0 has 1/ε∞ of exact exchange, and HISS is a double range-separated hybrid. Each site is an O that was chosen at random, apart from its cell's others. \"HSE06, relaxed\" is no single point, but has each structure converged again in HSE06. At each charge DFT relaxed starting structures about the site. Where a first round of those gave a form of the wanted sort, with an even number of electrons, a learned potential proposed more. The lowest form of that sort was taken, which needn't be the lowest in the cell. Where hops were searched, it then settled, step by step, into any lower minimum that it reaches with its charge kept, either over less than 0.2 eV or, if that minimum is no hop away, by a way no higher than its lowest hop. The film wasn't annealed about it. At −2 the added O is an oxide ion like the rest, and is taken to be the one that is left over when all O are matched to the perfect film's sites by the least movement. At 0 two O are bonded, as a peroxide. The first starts lay within about 3.5 Å of the chosen O, and were followed wherever they relaxed to. The charge −1, which has one hole within 4.2 Å of the added O, was searched from their forms. A single hole counts as trapped if two atoms have at least 0.45 of its spin in r²SCAN, by Hirshfeld's moments. r²SCAN tends to spread a hole, and to distort the film too little about it. It may find none where a hybrid would, and the hybrids' single points may bind one too weakly. That, or a missed form, would make the correlation energy U too low. So a hole was also relaxed in HSE06 directly, with the metals pushed back from one O near the defect, and the spin set there. It began from r²SCAN's lowest minimum, or from the form with no hole, and r²SCAN's starts may include its result. In \"HSE06, relaxed\", levels and comparisons between sites take the lower of the two forms, unless that hole went over 4.2 Å away. Where it's over 0.1 eV the lower, those comparisons leave out the other methods' values that involve this charge, as a film's means always do. They leave out those values in every method where HSE06's hole didn't stay at the defect, and r²SCAN's lies over 0.2 eV above one that spread or went elsewhere. A formation energy has the Fermi level at the same method's conduction edge, counts O from ½O₂ at rest, and has Kumagai and Oba's correction for a charge's images. A level (q/q′) is the Fermi level at which those charges' lowest forms tie. Unless they say otherwise, levels are counted from the same method's conduction edge in the perfect cell, with its atoms at rest, so a positive one is in the band. The valence edge is that cell's highest filled level, and a level under it means that the holes would rather be in the band. Two charges' forms may lie at different places, and what is calculated from both then includes the energy of that move. A site that has no such form, as one that traps nothing, has no value. At 30 sites of ten such defects in three compositions, r²SCAN's search was repeated with up to twice the starts and other random shakes. Of their 55 forms, 51 kept their energy within 0.05 eV. The other four differed by 0.3 to 0.5 eV (20 to 35% of r²SCAN's mean gap), two each way, so a search can miss a lower form. In cells four times as large, relaxed again in r²SCAN at the lower cutoff and with no new search, 55 formation energies moved by 0.13 eV, and 39 levels by 0.12 (root mean squares; both about 9% of that gap). Those of charged added O, of two holes and of two trapped electrons moved by up to 0.5. At the same structures, 16 r²SCAN levels differed in VASP by 0.04 eV, and 47 formation energies by 0.08 (root mean squares; 3 and 6% of that gap). From each method's conduction edge, 27 two-electron levels of added O, and of N, F or Cl in an O's place, lay on average 0.60 eV higher in r²SCAN than in the RPA with G₀W₀'s edge, and 0.42 higher in HSE06 (20 and 14% of G₀W₀'s gap). DD-PBE0's and HISS's differed from the RPA's by 2 and 4% of it (root mean squares). No energy or level of this defect in an amorphous film was compared with a measurement, so those and their trends with composition are unchecked. We found no sound measured energy of a peroxide of In, Ga or Zn. In crystals, the enthalpies of making Li₂O₂, SrO₂ and BaO₂ from their metals' oxides and O₂ were compared with measured ones, at 298 K and with r²SCAN's harmonic modes. HSE06's were too high by 0.29 eV for each added O (a root mean square; 49% of their size), which misses our bar of 0.2 eV, DD-PBE0's by 49%, HISS's by 41% and r²SCAN's by 27%. HSE06's changes between metals were off by 17% of the measured changes, within our bar of 50%. HSE06's gap of amorphous InGaZnO₄ is 21% under measured ones, and DD-PBE0's and HISS's are 8 to 9% over."], "members": [{"member": "cell 1, site 74", "note": "Its own metals are In2Zn.", "r²SCAN": 0.25, "HSE06": 0.81, "DD-PBE0": 0.51, "HSE06, relaxed": 0.69}, {"member": "cell 1, site 97", "note": "Its own metals are In2Zn.", "r²SCAN": 0.25, "HSE06": 0.81, "DD-PBE0": 0.51, "HSE06, relaxed": 0.69}, {"member": "cell 2, site 135", "note": "Its own metals are In2Zn2.", "r²SCAN": 0.5, "HSE06": 1.03, "DD-PBE0": 0.73, "HSE06, relaxed": 0.8}, {"member": "cell 2, site 93", "note": "Its own metals are In3Zn.", "HSE06, relaxed": 0.48}, {"member": "cell 3, site 123", "note": "Its own metals are In3.", "r²SCAN": 0.26, "HSE06": 0.73, "DD-PBE0": 0.45, "HSE06, relaxed": 0.57}, {"member": "cell 3, site 139", "note": "Its own metals are InZn3.", "r²SCAN": 0.5, "HSE06": 1.0, "DD-PBE0": 0.72, "HSE06, relaxed": 0.8}, {"member": "cell 4, site 126", "note": "Its own metals are InZn3.", "r²SCAN": 0.39, "HSE06": 0.74, "DD-PBE0": 0.44, "HSE06, relaxed": 0.68}, {"member": "cell 4, site 161", "note": "Its own metals are In2Zn2.", "r²SCAN": 0.55, "HSE06": 0.81, "DD-PBE0": 0.52, "HSE06, relaxed": 0.77}, {"member": "cell 5, site 105", "note": "Its own metals are In2Zn2.", "r²SCAN": 0.4, "HSE06": 0.6, "DD-PBE0": 0.3, "HSE06, relaxed": 0.51}, {"member": "cell 5, site 97", "note": "Its own metals are In3.", "r²SCAN": 0.57, "HSE06": 0.83, "DD-PBE0": 0.52, "HSE06, relaxed": 0.82}, {"member": "cell 6, site 148", "note": "Its own metals are InZn2.", "r²SCAN": 0.12, "HSE06": 0.37, "DD-PBE0": 0.06, "HSE06, relaxed": 0.33}, {"member": "cell 6, site 82", "note": "Its own metals are InZn2.", "r²SCAN": 0.12, "HSE06": 0.38, "DD-PBE0": 0.07, "HSE06, relaxed": 0.33}, {"member": "cell 7, site 131", "note": "Its own metals are In2Zn2.", "r²SCAN": 0.3, "HSE06": 0.61, "DD-PBE0": 0.31, "HSE06, relaxed": 0.5}, {"member": "cell 7, site 147", "note": "Its own metals are In2Zn.", "r²SCAN": 0.23, "HSE06": 0.5, "DD-PBE0": 0.19, "HSE06, relaxed": 0.44}], "agreement": {"margin": 0.05, "all methods": {"on_each_member's_sign": {"agree": 10, "disagree": 2, "too_close_to_tell": 1}, "on_each_pair's_order": {"agree": 47, "disagree": 11, "too_close_to_tell": 20}}, "r²SCAN against HSE06, relaxed": {"on_each_member's_sign": {"agree": 13, "disagree": 0}, "on_each_pair's_order": {"agree": 55, "disagree": 3, "too_close_to_tell": 20}, "mean_difference": -0.268, "mean_absolute_difference_as_percent_of_the_mean_size": 44.0, "mean_absolute_difference_in_changes_between_members_as_percent_of_their_mean_size": 51.1}, "HSE06 against HSE06, relaxed": {"on_each_member's_sign": {"agree": 13, "disagree": 0}, "on_each_pair's_order": {"agree": 62, "disagree": 0, "too_close_to_tell": 16}, "mean_difference": 0.0992, "mean_absolute_difference_as_percent_of_the_mean_size": 16.3, "mean_absolute_difference_in_changes_between_members_as_percent_of_their_mean_size": 37.2}, "DD-PBE0 against HSE06, relaxed": {"on_each_member's_sign": {"agree": 13, "disagree": 0}, "on_each_pair's_order": {"agree": 62, "disagree": 0, "too_close_to_tell": 16}, "mean_difference": -0.2, "mean_absolute_difference_as_percent_of_the_mean_size": 32.8, "mean_absolute_difference_in_changes_between_members_as_percent_of_their_mean_size": 41.0}}}, {"quantity": "the formation energy at charge −2, in eV", "methods_and_checks": ["Plane-wave PAW DFT in our DFT code, in periodic amorphous cells of about 72 metal atoms that a learned potential quenched and r²SCAN relaxed. r²SCAN found the structures, and the hybrids are single points there. DD-PBE0 has 1/ε∞ of exact exchange, and HISS is a double range-separated hybrid. Each site is an O that was chosen at random, apart from its cell's others. \"HSE06, relaxed\" is no single point, but has each structure converged again in HSE06. At each charge DFT relaxed starting structures about the site. Where a first round of those gave a form of the wanted sort, with an even number of electrons, a learned potential proposed more. The lowest form of that sort was taken, which needn't be the lowest in the cell. Where hops were searched, it then settled, step by step, into any lower minimum that it reaches with its charge kept, either over less than 0.2 eV or, if that minimum is no hop away, by a way no higher than its lowest hop. The film wasn't annealed about it. At −2 the added O is an oxide ion like the rest, and is taken to be the one that is left over when all O are matched to the perfect film's sites by the least movement. At 0 two O are bonded, as a peroxide. The first starts lay within about 3.5 Å of the chosen O, and were followed wherever they relaxed to. The charge −1, which has one hole within 4.2 Å of the added O, was searched from their forms. A single hole counts as trapped if two atoms have at least 0.45 of its spin in r²SCAN, by Hirshfeld's moments. r²SCAN tends to spread a hole, and to distort the film too little about it. It may find none where a hybrid would, and the hybrids' single points may bind one too weakly. That, or a missed form, would make the correlation energy U too low. So a hole was also relaxed in HSE06 directly, with the metals pushed back from one O near the defect, and the spin set there. It began from r²SCAN's lowest minimum, or from the form with no hole, and r²SCAN's starts may include its result. In \"HSE06, relaxed\", levels and comparisons between sites take the lower of the two forms, unless that hole went over 4.2 Å away. Where it's over 0.1 eV the lower, those comparisons leave out the other methods' values that involve this charge, as a film's means always do. They leave out those values in every method where HSE06's hole didn't stay at the defect, and r²SCAN's lies over 0.2 eV above one that spread or went elsewhere. A formation energy has the Fermi level at the same method's conduction edge, counts O from ½O₂ at rest, and has Kumagai and Oba's correction for a charge's images. A level (q/q′) is the Fermi level at which those charges' lowest forms tie. Unless they say otherwise, levels are counted from the same method's conduction edge in the perfect cell, with its atoms at rest, so a positive one is in the band. The valence edge is that cell's highest filled level, and a level under it means that the holes would rather be in the band. Two charges' forms may lie at different places, and what is calculated from both then includes the energy of that move. A site that has no such form, as one that traps nothing, has no value. At 30 sites of ten such defects in three compositions, r²SCAN's search was repeated with up to twice the starts and other random shakes. Of their 55 forms, 51 kept their energy within 0.05 eV. The other four differed by 0.3 to 0.5 eV (20 to 35% of r²SCAN's mean gap), two each way, so a search can miss a lower form. In cells four times as large, relaxed again in r²SCAN at the lower cutoff and with no new search, 55 formation energies moved by 0.13 eV, and 39 levels by 0.12 (root mean squares; both about 9% of that gap). Those of charged added O, of two holes and of two trapped electrons moved by up to 0.5. At the same structures, 16 r²SCAN levels differed in VASP by 0.04 eV, and 47 formation energies by 0.08 (root mean squares; 3 and 6% of that gap). From each method's conduction edge, 27 two-electron levels of added O, and of N, F or Cl in an O's place, lay on average 0.60 eV higher in r²SCAN than in the RPA with G₀W₀'s edge, and 0.42 higher in HSE06 (20 and 14% of G₀W₀'s gap). DD-PBE0's and HISS's differed from the RPA's by 2 and 4% of it (root mean squares). No energy or level of this defect in an amorphous film was compared with a measurement, so those and their trends with composition are unchecked. We found no sound measured energy of a peroxide of In, Ga or Zn. In crystals, the enthalpies of making Li₂O₂, SrO₂ and BaO₂ from their metals' oxides and O₂ were compared with measured ones, at 298 K and with r²SCAN's harmonic modes. HSE06's were too high by 0.29 eV for each added O (a root mean square; 49% of their size), which misses our bar of 0.2 eV, DD-PBE0's by 49%, HISS's by 41% and r²SCAN's by 27%. HSE06's changes between metals were off by 17% of the measured changes, within our bar of 50%. HSE06's gap of amorphous InGaZnO₄ is 21% under measured ones, and DD-PBE0's and HISS's are 8 to 9% over."], "members": [{"member": "cell 1, site 74", "note": "Its own metals are In3Zn.", "r²SCAN": -0.29, "HSE06": -0.32, "DD-PBE0": -0.93, "HSE06, relaxed": -0.39}, {"member": "cell 1, site 97", "note": "Its own metals are In3Zn.", "r²SCAN": -0.29, "HSE06": -0.32, "DD-PBE0": -0.92, "HSE06, relaxed": -0.39}, {"member": "cell 2, site 135", "note": "Its own metals are In2Zn2.", "r²SCAN": 0.08, "HSE06": 0.02, "DD-PBE0": -0.58, "HSE06, relaxed": -0.06}, {"member": "cell 2, site 93", "note": "Its own metals are In3Zn.", "r²SCAN": -0.55, "HSE06": -0.75, "DD-PBE0": -1.34, "HSE06, relaxed": -0.81}, {"member": "cell 3, site 123", "note": "Its own metals are In3. A form of it settled lower while its hops were searched.", "r²SCAN": -0.36, "HSE06": -0.51, "DD-PBE0": -1.11, "HSE06, relaxed": -0.58}, {"member": "cell 3, site 139", "note": "Its own metals are In3.", "r²SCAN": 0.1, "HSE06": -0.04, "DD-PBE0": -0.64, "HSE06, relaxed": -0.1}, {"member": "cell 4, site 126", "note": "Its own metals are InZn3.", "r²SCAN": -0.01, "HSE06": -0.07, "DD-PBE0": -0.67, "HSE06, relaxed": -0.13}, {"member": "cell 4, site 161", "note": "Its own metals are In2Zn2.", "r²SCAN": 0.07, "HSE06": -0.09, "DD-PBE0": -0.69, "HSE06, relaxed": -0.15}, {"member": "cell 5, site 105", "note": "Its own metals are In2Zn. A form of it settled lower while its hops were searched.", "r²SCAN": -0.16, "HSE06": -0.41, "DD-PBE0": -1.01, "HSE06, relaxed": -0.55}, {"member": "cell 5, site 97", "note": "Its own metals are In4.", "r²SCAN": -0.41, "HSE06": -0.45, "DD-PBE0": -1.06, "HSE06, relaxed": -0.51}, {"member": "cell 6, site 148", "note": "Its own metals are InZn2. One of its forms is shallow in r²SCAN.", "r²SCAN": -0.24, "HSE06": -0.29, "DD-PBE0": -0.9, "HSE06, relaxed": -0.37}, {"member": "cell 6, site 82", "note": "Its own metals are InZn2. One of its forms is shallow in r²SCAN.", "r²SCAN": -0.23, "HSE06": -0.29, "DD-PBE0": -0.9, "HSE06, relaxed": -0.37}, {"member": "cell 7, site 131", "note": "Its own metals are In2Zn.", "r²SCAN": -0.24, "HSE06": -0.4, "DD-PBE0": -1.0, "HSE06, relaxed": -0.44}, {"member": "cell 7, site 147", "note": "Its own metals are In3Zn. A form of it settled lower while its hops were searched.", "r²SCAN": -0.69, "HSE06": -0.68, "DD-PBE0": -1.28, "HSE06, relaxed": -0.77}]}]}